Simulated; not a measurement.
{"formula": "La6SnSe5", "space_group": "C2/m", "property": "plasma frequency and Fermi velocity", "method": {"name": "r²SCAN+rVV10", "program": "The DFT code and BoltzTraP2 26.3.1", "known_error": "In our tests on 28 metals, its plasma frequencies missed the measured ones by 13% in the median and were mostly too high, most of all in the magnets Fe and FeSn, at 1.7 and 2.6 times the measured."}, "notes": ["BoltzTraP2 interpolated the bands from 3757 irreducible k-points. The sums over the Fermi surface are at 300 K, without spin–orbit coupling. The plasma frequency is Drude's, unscreened. All electrons are taken to have one mean free path λ, which isn't calculated. Correlations that make electrons heavier are left out."], "structure": {"cell": {"a": 7.558, "b": 13.096, "c": 7.561, "beta": 109.51}, "sites": [["La", "4i", 0.2548, 0, 0.7469], ["La", "8j", 0.2456, 0.3307, 0.7448], ["Sn", "2a", 0, 0, 0], ["Se", "2d", 0, 0.5, 0.5], ["Se", "4g", 0, 0.3327, 0], ["Se", "4h", 0, 0.1637, 0.5]], "relaxed_in": "r²SCAN+rVV10", "starting_structure": "a calculated one from the Alexandria database"}, "values": {"plasma_frequency_eV": 3.61, "rms_fermi_velocity_1e5_m_per_s": 5.58, "resistivity_times_mean_free_path_1e-16_ohm_m2": 21.8, "lowest_plasma_frequency_eV": 3.49, "highest_plasma_frequency_eV": 3.79, "resistivity_times_mean_free_path_along_best_axis_1e-16_ohm_m2": 20.1, "resistivity_times_mean_free_path_along_worst_axis_1e-16_ohm_m2": 23.0}, "ground_state": {"method": "r²SCAN+rVV10", "program": "dft", "energy_above_hull_meV_per_atom": 2, "magnetic_order": "none"}, "notes_on_the_results": {"notes": ["The plasma frequency is 3.79 eV at 8° from [101], 3.54 along b and 3.49 at 8° from [10−1], with a root mean square of 3.61. On their own k-mesh, these sums have 0.47 states per eV and atom at the Fermi level.", "The resistivity times λ is 20.1 × 10⁻¹⁶ Ω m² at 10° from [101], 22.4 along b and 23.0 at 10° from [10−1], with a harmonic mean of 21.8."]}, "run_times": {"this_property": ["r²SCAN+rVV10 single point with band energies, 11 runs (12 atoms, 135 k-points): from 16 s (bands at 68 k-points) to 90 s (bands at 1,252 k-points) on 16 vCPUs (AMD EPYC), summing to 8.9 min.", "BoltzTraP2, band interpolation and Boltzmann transport, 4 runs (12 atoms, 6 bands): from 3 s (68 irreducible k-points) to 9 s (1,241 irreducible k-points) on 4 vCPUs (AMD EPYC), summing to 19 s.", "BoltzTraP2, band interpolation and Boltzmann transport (12 atoms, 6 bands, 3,757 irreducible k-points): 31 s on 32 vCPUs (AMD EPYC).", "Together these used 2.7 vCPU-hours."]}}